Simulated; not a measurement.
{"formula": "KCuIrBr6", "space_group": "C2", "property": "magnetic ground state among collinear orders", "method": {"name": "r²SCAN+rVV10", "program": "dft", "known_error": "On insulators without a U in our tests, it told rightly whether a magnet has a net moment or is an antiferromagnet in 124 of 135, missed measured ordered moments by 0.4 μB on average, and gave an order to 9 of 22 that really have none. Its competing phases and elements may have used any of our builds. Put on one zero, their energies agreed within 0.13 meV per atom in nine of ten, but about one magnetic run in fifty ended in another state."}, "notes": ["The moments are spins alone, and a site's is that within a sphere whose radius is about 0.4 of its atom's shortest bond.", "A label such as Br1 counts that element's sites, in the structure's order.", "The values with spin–orbit coupling rest on a further run, with no atom moved and the spins started along c. All the others leave it out.", "r²SCAN binds monovalent Cu in halides too weakly against divalent Cu and the metal, by 0.3 to 0.5 eV for each Cu atom in our tests against measurement. So it makes the real CuCl, CuBr and CuI unstable, and halides with less Cu too stable.", "The ground state's two gaps alone don't show whether spin–orbit coupling has inverted the bands.", "Without a U, the gap in r²SCAN+rVV10 of a compound with moments on an open d shell can be several times too narrow."], "caution": "Some of these results are doubtful; see the notes after them.", "structure": {"cell": {"a": 6.702, "b": 11.074, "c": 7.163, "beta": 92.13}, "sites": [["K", "2a", 0, 0, 0], ["Cu", "2b", 0, 0.3194, 0.5], ["Ir", "2b", 0, 0.653, 0.5], ["Br", "4c", 0.1338, 0.4849, 0.7015], ["Br", "4c", 0.1633, 0.8018, 0.7157], ["Br", "4c", 0.1923, 0.1637, 0.6802]], "relaxed_in": "r²SCAN+rVV10", "starting_structure": "a calculated one from the Alexandria database"}, "values": {"magnetic_order": "ferromagnetic", "kind_of_order_is_decided_in_this_method": false, "net_moment_μB_per_formula_unit": 1.0, "magnetisation_T": 0.044, "site_moments_μB": {"Cu": 0.48, "Ir": 0.08, "Br1": 0.07, "Br3": 0.08}, "with_spin_orbit": {"sizes_of_spin_moments_μB": {"Cu": 0.47}, "net_spin_moment_μB_per_formula_unit": 0.97}, "without_it_on_the_same_k_points": {"sizes_of_spin_moments_μB": {"Cu": 0.48}, "net_spin_moment_μB_per_formula_unit": 1.0}, "list_of_orders_from_another_structure_or_filling": [{"order": "parallel spins", "energy_meV_per_magnetic_atom": 0}, {"order": "spins opposed in none of the Cu–Cu pairs at 6.55 Å and all at 7.13 Å", "energy_meV_per_magnetic_atom": 6.4}, {"order": "spins opposed in 2/3 of the Cu–Cu pairs at 6.55 Å and half at 7.13 Å", "energy_meV_per_magnetic_atom": 7.7}, {"order": "spins opposed in 2/3 of the Cu–Cu pairs at 6.55 Å and all at 7.13 Å", "energy_meV_per_magnetic_atom": 8.1}]}, "ground_state": {"method": "r²SCAN+rVV10", "program": "dft", "energy_above_hull_meV_per_atom": 56}, "notes_on_the_results": {"notes": ["By their coarse meshes of k-points, the list's energies can be several meV off.", "The runs in the list of orders had another structure, spin state or filling of the orbitals than the ground state, so their energies don't measure the coupling of its spins.", "The crystal's relaxation began in space group P312 with 9 atoms in the primitive cell, and didn't keep that symmetry.", "The magnetic order is undecided, since the lowest states are too close to rank with confidence. One of them has opposed spins and no net moment, and the values are for another.", "This is the lowest state found from 14 collinear starts. The list's distances and energies, per Cu, are from rougher runs with fewer k-points, on the structure to which parallel spins first relaxed. With the two compared states relaxed and with the full k-points, the best other state (spins opposed in 2/3 of the pairs at 6.55 Å and half at 7.13 Å) lies 1.0 meV per Cu higher. The best other state turns over less often than the simplest orders do, as with two layers up and two down, or unevenly, as with one spin in four. Against parallel spins, the lowest of the simplest lies at +6.4 meV per Cu in the rougher runs. The gap depends on the order: in r²SCAN+rVV10 and on the same k-points, another state, with opposed spins and no net moment, has a gap that is 0.08 eV wider. The list leaves out further states, from +9.9 up.", "Parallel spins gain 93 meV per Cu on leaving the crystal's symmetry, under which the electrons share a degenerate level's orbitals equally. That comes from filling some of those orbitals rather than others, together with the distortion, and mostly from the filling if the atoms hardly move."]}}